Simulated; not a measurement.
{"formula": "SrAl2Se4", "space_group": "Cccm", "property": "point defect", "of": {"defect": "Li on Sr's site"}, "method": {"name": "r²SCAN+rVV10 supercell at one k-point, searched from several starting structures in PBEsol, corrected for its size, and set against HSE06's band edges", "program": "VASP 6.6.1, with our DFT code for the band edges and the permittivity, and pydefect 0.10.1 for the correction", "known_error": "Twenty-four acceptors' levels were 0.26 eV from measured ones on average, and mostly too deep, and localised holes were up to 0.8 eV too deep; formation energies were 0.5 eV off for Schottky and Frenkel pairs, nearly all in halides, and a like calculation of neutral oxygen vacancies was 0.8 eV off."}, "notes": ["Charges from +1 to −1 were calculated, in a supercell of 56 atoms whose images lie 12.4 Å apart. There, at one mean-value k-point, away from Γ, VASP relaxed ten defect structures with PBEsol, and then, with r²SCAN+rVV10, the best at each charge that the defect held. A relaxation stops, often at its first step in the second functional, once it is predicted to gain under 4 meV more in the first or 8 meV in the second, and that gain is counted. One that runs out of steps may have up to 50 meV left. The size correction (after Kumagai and Oba) uses a static permittivity of 7.9 to 9.6 by axis.", "The remaining notes are on the crystal's structure and ground state.", "The gap in r²SCAN+rVV10 is typically 20 to 30% too narrow, by our tests."], "caution": "Some of these results are doubtful; see the notes after them.", "structure": {"cell": {"a": 6.204, "b": 10.927, "c": 10.959}, "sites": [["Sr", "4a", 0, 0, 0.25], ["Al", "8l", 0.001, 0.2591, 0], ["Se", "8k", 0.25, 0.25, 0.1672], ["Se", "8l", 0.2365, 0.9167, 0]], "relaxed_in": "r²SCAN+rVV10", "starting_structure": "a calculated one from the Materials Project"}, "values": {"host_band_gap_eV": 4.1, "stable_charges": [0, -1], "further_charges_may_be_stable": true, "transition_levels": [{"charges": "0/-1", "above_valence_band_eV": 0.61, "below_conduction_band_eV": 3.49, "kind": "hole localised at the defect"}], "formation_energy_with_fermi_level_at_valence_band_top_eV": {"0": 1.45, "-1": 2.06}, "formation_energy_with_fermi_level_in_mid_gap_eV": 0.01, "growth_for_these_energies": {"favours_the_defect": "most", "chemical_potentials_from_elements_at_0_K_eV": {"Li": -2.5, "Sr": -5.29}, "in_equilibrium_with": ["elemental Se", "solid Al₂Se₃ (structure by analogy)", "solid LiAlSe₂ from the Materials Project"]}, "unpaired_electrons": {"0": 1, "-1": 0}, "capture_of_a_carrier": {"charge_before": 0, "captures": "electron", "zero_phonon_line_eV": 3.49, "relaxation_energy_eV": 0.41, "mean_phonon_energy_meV": 33, "huang_rhys_factor": 12.2, "classical_barrier_to_nonradiative_capture_eV": 5.78, "emission_peak_if_radiative_eV": 3.08, "emission_width_at_300_K_eV": 0.36}}, "ground_state": {"method": "r²SCAN+rVV10", "program": "our DFT code", "energy_above_hull_meV_per_atom": 0, "magnetic_order": "none"}, "notes_on_the_results": {"notes": ["Aligned by the mean electrostatic potential, HSE06's valence-band top lies 0.32 eV below r²SCAN+rVV10's, and its conduction-band bottom 0.16 eV above r²SCAN+rVV10's, whose gap is 3.62 eV with the supercell's settings. Unless it is said below, a deep level stays put while those edges move, so its depth changes by that edge's shift.", "At the level (0/−1) the hole is localised on a single Se (one with 2 Al and 1 Sr neighbours). Its energy is taken from the orbital that it empties, in the distorted cell with that orbital filled, since r²SCAN would spread it out, and moves with the valence-band top from r²SCAN to HSE06. It isn't known whether the defect can turn positive, since no starting structure put a second hole into the first one's distortion.", "At a charge of −1, it has 4 Se at 2.81 to 2.91 Å and 4 Al at 3.96 to 4.03 Å, where Sr had 8 Se at 3.24 to 3.27 Å and 4 Al at 3.94 Å (of which 4 Se are now 3.77 to 3.90 Å away), and lies 1.0 Å off the site. At a charge of 0 the defect has the localised hole. 60% of its orbital is on one Se, with 7% on another Se nearby. The first Se's 2 bonds to Al, of 2.37 Å, lengthen by 0.07 Å, and its bond to Sr, of 3.20 Å, lengthens by 0.10 Å. The Se moves 0.19 Å relative to those neighbours.", "At a charge of 0 the defect can capture an electron from the conduction-band bottom, which frees 3.49 eV. The atoms then move, by 3.9 amu^½ Å in mass-weighted distance, and give 0.41 eV to phonons, so the emission peaks at 3.08 eV. Of that relaxation, 0.13 eV is the correction for the cell's size, mostly for the ions' polarisation beyond it. The motion and its forces are only those within the cell. By the forces that set off that motion, the phonons' mean energy is 33 meV, and so the Huang–Rhys factor is 12. That makes the band 0.28 eV wide at half its height in the cold, and 0.36 eV at 300 K. The two states' parabolas cross 5.8 eV up, which is the classical barrier to capture without light. Any error in HSE06's gap passes into these energies. Stiff modes rule the phonons' mean energy, so the Huang–Rhys factor is a lower bound. In our tests in GaN, this method's emission peaks were 0.15 to 0.9 eV too low.", "With the Fermi level less than 2.04 eV below the conduction-band bottom its energy is below zero, so it would form until it had pushed the Fermi level back.", "Only the nearest neighbours are listed, so longer bonds may be left out. HSE06 often makes so wide a gap too narrow, by a few tenths of an eV or, in the widest, by over 2 eV, so levels may lie further from one edge or both than is given, and one just inside the true gap may be missed. The edges' error also passes into the formation energies of charged states, and of those with a shallow or localised carrier."]}, "run_times": {"this_property": ["Our DFT code, r²SCAN single point, 2 runs (14 atoms): 10 s (32 k-points) and 17 s (108 k-points) on 4 vCPUs (AMD EPYC).", "Our DFT code, r²SCAN single point with band energies (14 atoms, 32 k-points, bands at 57 k-points): 11 s on 16 vCPUs (AMD EPYC).", "Our DFT code, r²SCAN single point with band energies (14 atoms, 32 k-points, bands at 26 k-points): 15 s on 4 vCPUs (AMD EPYC).", "Our DFT code, HSE06 single point with band energies (14 atoms, 18 k-points, bands at 5 k-points): 47 s on 16 vCPUs (AMD EPYC).", "Our DFT code, r²SCAN single point with band energies (14 atoms, 75 k-points, bands at 4 k-points): 9 s on 4 vCPUs (AMD EPYC).", "Our DFT code, r²SCAN DFPT Γ-point phonons, permittivity and Born charges with their ground state (14 atoms, 32 k-points, further k-points of its own for the field's response): 22 s on 16 vCPUs (AMD EPYC).", "pydefect, finite-size charge corrections, 19 runs: 2 to 3 s each on 4 vCPUs (AMD EPYC), summing to 44 s.", "Its runs, timed or not, include those on the perfect crystal, and any on an element, but not those behind its hull of competing phases."]}}